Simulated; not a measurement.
{"formula": "SrCa8As6", "space_group": "R-3", "property": "point defect", "of": {"defect": "As vacancy"}, "method": {"name": "r²SCAN+rVV10 supercell at one k-point, searched from several starting structures in PBEsol, corrected for its size, and set against HSE06's band edges", "program": "VASP 6.6.1, with our DFT code for the band edges and the permittivity, and pydefect 0.10.1 for the correction", "known_error": "Seven anion vacancies' levels were 0.6 eV from measured ones on average; formation energies were 0.5 eV off for Schottky and Frenkel pairs, nearly all in halides, and a like calculation of neutral oxygen vacancies was 0.8 eV off."}, "notes": ["Charges from +3 to +1 were calculated, in a supercell of 60 atoms whose images lie 12.0 Å apart. There, at one mean-value k-point, away from Γ, VASP relaxed six defect structures with PBEsol, and then, with r²SCAN+rVV10, the best at each charge that the defect held. A relaxation stops, often at its first step in the second functional, once it is predicted to gain under 4 meV more in the first or 8 meV in the second, and that gain is counted. One that runs out of steps may have up to 50 meV left. The size correction (after Kumagai and Oba) uses a static permittivity of 12.7 to 16.7 by axis.", "The remaining notes are on the crystal's structure and ground state.", "The gap in r²SCAN+rVV10 is typically 20 to 30% too narrow, by our tests."], "caution": "Some of these results are doubtful; see the notes after them.", "structure": {"cell": {"a": 8.282, "c": 21.805}, "sites": [["Sr", "3a", 0, 0, 0], ["Ca", "6c", 0, 0, 0.333], ["Ca", "18f", 0.0006, 0.335, 0.7816], ["As", "18f", 0.0008, 0.3375, 0.9224]], "relaxed_in": "r²SCAN+rVV10", "starting_structure": "a calculated one from the Alexandria database"}, "values": {"host_band_gap_eV": 2.05, "stable_charges": [2, 1, 0], "further_charges_may_be_stable": true, "transition_levels": [{"charges": "+2/+1", "above_valence_band_eV": 0.65, "below_conduction_band_eV": 1.39}, {"charges": "+1/0", "above_valence_band_eV": null, "below_conduction_band_eV": null}], "formation_energy_with_fermi_level_at_valence_band_top_eV": {"+3": -0.44, "+2": -0.73, "+1": -0.08, "0": null}, "formation_energy_with_fermi_level_in_mid_gap_eV": 0.95, "growth_for_these_energies": {"favours_the_defect": "most", "chemical_potentials_from_elements_at_0_K_eV": {"As": -2.77}, "in_equilibrium_with": ["the phases into which the crystal would decompose, in its place", "solid Ca₃As₂ from our own calculations", "solid Ca₅As₃ from the Materials Project"]}, "opposite_growth": {"chemical_potentials_from_elements_at_0_K_eV": {"As": -1.4}, "in_equilibrium_with": ["the phases into which the crystal would decompose, in its place", "solid Ca₃As₂ from our own calculations", "solid Ca₄As₃ from the Materials Project"], "adds_to_formation_energy_eV": 1.37}, "unpaired_electrons": {"+2": 1, "+1": 0}, "capture_of_a_carrier": {"charge_before": 2, "captures": "electron", "zero_phonon_line_eV": 1.39, "relaxation_energy_eV": 0.29, "mean_phonon_energy_meV": 22, "huang_rhys_factor": 13.2, "classical_barrier_to_nonradiative_capture_eV": 1.05, "emission_peak_if_radiative_eV": 1.1, "emission_width_at_300_K_eV": 0.3}}, "ground_state": {"method": "r²SCAN+rVV10", "program": "our DFT code", "energy_above_hull_meV_per_atom": 20, "magnetic_order": "none"}, "notes_on_the_results": {"notes": ["Aligned by the mean electrostatic potential, HSE06's valence-band top lies 0.16 eV below r²SCAN+rVV10's, and its conduction-band bottom 0.19 eV above r²SCAN+rVV10's, whose gap is 1.69 eV with the supercell's settings. Unless it is said below, a deep level stays put while those edges move, so its depth changes by that edge's shift.", "The level (+1/0) isn't settled: at a charge of 0, its electron might trap itself in so polar a crystal, and no distortion that would trap it was calculated. It isn't known whether the defect can turn negative.", "At a charge of +2, with one unpaired electron and 49% of the atoms' spin on three Ca and three As, its 6 nearest Ca (at first 2.86 to 3.23 Å away) move by up to 0.8 Å outwards and 0.1 Å inwards, and its nearest Sr (at first 3.27 Å away) moves about 0.15 Å outwards. At a charge of +1, its 6 nearest Ca (at first 2.86 to 3.23 Å away) move by up to 0.6 Å outwards and 0.2 Å inwards, and its nearest Sr (at first 3.27 Å away) moves about 0.1 Å outwards.", "These energies put the crystal 20 meV per atom above its competing phases of other formulas, which is within the functional's error, so it is taken as level with them, which narrows the chemical potentials' range or fixes them.", "At a charge of +2 the defect can capture an electron from the conduction-band bottom, which frees 1.39 eV. The atoms then move, by 2.4 amu^½ Å in mass-weighted distance, and give 0.29 eV to phonons, so the emission peaks at 1.10 eV. Of that relaxation, 0.12 eV is the correction for the cell's size, mostly for the ions' polarisation beyond it. The motion and its forces are only those within the cell. By the forces that set off that motion, the phonons' mean energy is 22 meV, and so the Huang–Rhys factor is 13. That makes the band 0.19 eV wide at half its height in the cold, and 0.30 eV at 300 K. The two states' parabolas cross 1.1 eV up, which is the classical barrier to capture without light. Any error in HSE06's gap passes into these energies. Stiff modes rule the phonons' mean energy, so the Huang–Rhys factor is a lower bound. In our tests in GaN, this method's emission peaks were 0.15 to 0.9 eV too low.", "These further numbers aren't settled. With a calculated band mass of 0.85 free-electron masses, a hydrogen-like model would bind the electron at a charge of 0 by roughly 0.059 eV.", "These numbers aren't settled, and are only for information. With the Fermi level at the valence-band top, the formation energy came out at 1.91 eV or less at a charge of 0. A bound isn't a run's energy, but that of the next charge with a weakly bound carrier added.", "With the Fermi level less than 0.36 eV above the valence-band top its energy is below zero, so it would form until it had pushed the Fermi level back."]}, "run_times": {"this_property": ["Our DFT code, r²SCAN single point, 2 runs (15 atoms): 11 s (3×3×3 k-mesh) and 18 s (98 k-points) on 4 vCPUs (AMD EPYC).", "Our DFT code, r²SCAN single point with band energies, 2 runs (15 atoms, 3×3×3 k-mesh): 10 s (bands at 31 k-points) and 11 s (bands at 44 k-points) on 16 vCPUs (AMD EPYC).", "Our DFT code, r²SCAN single point with band energies (15 atoms, 3×3×3 k-mesh, bands at 7 k-points): 15 s on 4 vCPUs (AMD EPYC).", "Our DFT code, HSE06 single point with band energies (15 atoms, 3×3×3 k-mesh, bands at 4 k-points): 1.8 min on 16 vCPUs (AMD EPYC).", "Our DFT code, r²SCAN single point with band energies (15 atoms, 4×4×4 k-mesh, bands at 4 k-points): 9 s on 4 vCPUs (AMD EPYC).", "Our DFT code, r²SCAN DFPT Γ-point phonons, permittivity and Born charges with their ground state (15 atoms, 50 k-points, further k-points of its own for the field's response): 70 s on 16 vCPUs (Intel Xeon).", "pydefect, finite-size charge corrections, 11 runs: 2 to 3 s each on 4 vCPUs (AMD EPYC), summing to 31 s.", "Its runs, timed or not, include those on the perfect crystal, and any on an element, but not those behind its hull of competing phases."]}}